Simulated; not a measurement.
{"defect": "B in place of Si", "passivant": "H", "place": "1.9 Å into the 4H-SiC from interface 1, 4H-SiC(11-20) under nitrided SiO₂", "stack": "nitrided SiO₂ on 4H-SiC(11-20)", "series": ["H beside an impurity on one Si site of 4H-SiC (at Si141) in a stack of nitrided SiO₂ on 4H-SiC(11-20), by the impurity"], "model": "The clean cell has 251 atoms and is 10.7 × 10.1 Å in the plane. It repeats 15 Å of 4H-SiC and 12 Å of amorphous SiO₂, with no vacuum. In the plane the 4H-SiC has r²SCAN's lattice constant (a = 3.078 Å). The film is one small, fully bonded network of about 2.3 g/cm³, which stands in for the glass. Each face has seven Si–O and one C–Si bonds to the film, with six threefold N atoms in place of C. The cell is one of 48 networks that were annealed by switching bonds under a model of springs, with four H atoms on chosen sorts of site. The learned potential PET-MAD relaxed the lowest, and r²SCAN chose among eight for a low energy, a clean gap, a small field in the channel and a usual density. The cell was aged until 47 anneals and pushes with PET-MAD proposed nothing that r²SCAN put 0.01 eV lower. r²SCAN then relaxed its atoms and its period. A real interface has many local structures, and this is only one.", "method": "Plane-wave PAW DFT in our DFT code, with waves that fade out about a cutoff of 510 eV and end at 561, the one k-point (¼, ¼, ¼) and 0.01 eV of Gaussian smearing. The meta-GGA r²SCAN and the screened hybrid HSE06 each relaxed all the atoms, at a fixed lattice. The learned potential PET-MAD, which knows no charge, relaxed 54 starts of the bare defect and 92 with the passivant, and proposed their forms. Rough neutral single points, and then the relaxed states' orbitals, suggested which charges could be stable with the Fermi level between about -1.6 and 4.7 eV on HSE06's scale below. No charge past ±4 was tried, nor past ±2 in a cell that differs from the clean one only by an O atom or an added H. r²SCAN relaxed the likeliest forms, and any that were built by rule, with the charge +1, 0 or −1 when bare and +2, +1, 0, −1 or −2 with the passivant. In each charge that the bare defect or the passivated one held, it also relaxed any new form among the lowest two that another learned potential found from those forms and 32 or more distortions. For the bare and the passivated defect that search had two rounds, whose starts and forms are counted together, repeats included. The second had more and other distortions, and handed up to twice as many forms to r²SCAN. HSE06 relaxed the lowest of them, and further starts. Each charge's lowest state was then solved again with a free spin and a search for lower electronic states. A charge counts only if it stays at the defect, and its periodic images are removed by this study's own solution of Komsa and Pasquarello's model for layered dielectrics. The single points are only of the charges that HSE06 holds. So small a cell can't show a shallow level. A layer's band edges are calculated apart, in the same functional on a k-mesh, and lined up by the potential at its inner atoms. They are the bulk material's, and lack a thin layer's confinement, though a monolayer's are those of the lone sheet. A crystal's have r²SCAN's shift from spin–orbit coupling, which nothing else has, and a glass's lie in the tails of its bands. No energy has vibrations or temperature.", "known_errors": "Against 10 measured activation energies of H₂'s reaction with dangling bonds and of the H's loss, with zero-point terms, HSE06 was 0.35 eV off on average (16% of their size). That missed our marks, but beat predicting no change between like cases. The others' mean misses were: HISS 0.36 eV (17%), r²SCAN 0.39 eV (18%). At the Si and Ge of a channel, its barriers counted from H₂ in the gas were on average 0.33 eV too low (21%), and its energies to free an H atom 0.48 eV too high (18%). Some of the measured barriers count from H₂ dissolved in the oxide, which could move that first error by 0.1 eV (6%) either way. Those are all in Si, SiGe, SiC or SiO₂, and no other material's, passivant's or step's energy was checked. r²SCAN's anharmonic X–H stretches were on average 2.6% from 12 measured ones, some of them on free surfaces. That failed our check, as it did no better between like cases than predicting no change. Against 10 measured levels of dangling bonds at Si and SiC under SiO₂, HSE06 was 0.58 eV off on average (28% of the gap). That failed our check, as it did no better between like cases than predicting no change. On Si its +1/0 levels were on average 0.31 eV too low (28%), and its 0/−1 levels 0.13 eV too high (12%). On SiC those of a C adatom over a second-layer C, which may not be the measured centre, were 2.01 eV too high (62%). On the hollow site, which was tried afterwards, its +1/0 level was 0.43 eV too low (13%), and its 0/−1 level 0.92 eV too high (28%). Against 46 measured levels of main-group defects in bulk crystals, placed in the middle of such stacks' channels, HSE06 gave a value for 43, and was 0.13 eV off on average (7% of the gap). That missed our marks, but beat predicting no change between like cases. Against 24 measured levels of transition metals placed likewise, HSE06 was 0.18 eV off on average (13% of the gap). That passed our check. Against 9 measured levels in insulators, which are less surely assigned, HSE06 gave a value for 7, and was 0.54 eV off on average (8% of the insulator's calculated gap), mostly too low. That missed our marks, but beat predicting no change between like cases. Against 36 measured valence offsets at insulators, HSE06 was 0.73 eV off on average (36% of their size), mostly too low. That missed our marks, but beat predicting no change between like cases. HSE06's isotropic hyperfine couplings were a median of 22% from 9 measured ones. That missed our marks, but beat predicting no change between like cases. A 4×4 k-mesh moved r²SCAN's formation energies of seven defects by up to 0.03 eV (about 1%) in a stack on Si that is 12 Å wide, and a Si vacancy's by 0.18 eV (about 5%) in one of 11 Å. The search for forms had one round unless the method says two, and it can miss a lower one, above all in a glass. After one round, a harder search put some charge over 0.1 eV lower in r²SCAN in 18 of 70 random defects, by 0.55 eV on average (19% of those formation energies) and up to 1.3. After two, a third round did so in 8 of 50 others, by 0.47 eV on average (23% of those formation energies) and up to 1.0. A state with fewer than two unpaired electrons had our DFT code's light search for lower electronic states, and its standard one lowered none of 180 such states. In 139 defects, VASP's r²SCAN levels on the same structures differed by 0.02 eV on average (0.8% of the first layer's HSE06 gap). In 73 cases drawn at random, a wider search from another seed found a passivated form over 0.1 eV lower in r²SCAN for 21, by up to 3.44 eV (74% of its binding energy). In 69 cases, VASP's r²SCAN binding energy on the same structures differed by 0.03 eV on average (0.5%).", "notes": ["The lone interstitial: In HSE06's charge +1 it brings the new bond C82–H252. In HSE06's charge −1 it brings the new bonds Si69–H252, Si83–H252, Si95–H252 and Si101–H252.", "Bare: In charge +1 the atoms ended in different forms in HSE06 and r²SCAN, so part of their difference is one of structure.", "With the passivant: In charge −2 it lies 0.5 Å into the 4H-SiC from interface 1, 4H-SiC(11-20) under nitrided SiO₂.", "With the passivant: At a level outside the gap of 4H-SiC, one of the two charges would in time give its carrier to those bands. It stays at the defect here, since this thin cell's gap is wider or its own atoms hold it."], "conventions": "Edges, levels and orbitals count from each functional's own valence edge of 4H-SiC, where that layer comes nearest to the bare defect, though a lone interstitial inside that layer counts from the edge at its own place. A built-in field makes that edge vary with depth, which moves any energy that changes the charge. A binding energy is what it takes to remove the passivant, and a reaction energy is negative where passivation gives energy off. An energy at an edge or at mid-gap has the Fermi level there in 4H-SiC, and each defect in its lowest held charge. Atoms keep their numbers in the clean stack, added ones follow those, and z runs across the layers. Each near atom is at its periodic image nearest the defect, so a bond may cross the cell's edge. An IAO charge is an atom's charge in our DFT code's intrinsic atomic orbitals.", "band_edges_eV": {"HSE06": {"4H-SiC": {"valence": 0.0, "conduction": 3.13}, "amorphous SiO₂": {"valence": -2.53, "conduction": 4.94}}, "HISS": {"4H-SiC": {"valence": 0.0, "conduction": 3.67}, "amorphous SiO₂": {"valence": -2.92, "conduction": 5.62}}, "TASK": {"4H-SiC": {"valence": 0.0, "conduction": 2.96}, "amorphous SiO₂": {"valence": -2.37, "conduction": 6.13}}, "r²SCAN": {"4H-SiC": {"valence": 0.0, "conduction": 2.6}, "amorphous SiO₂": {"valence": -2.12, "conduction": 4.24}}, "G₀W₀ from HSE06, in the bulk crystal, on HSE06's scale, with no like correction to the defect's levels": {"known_error": "G₀W₀'s edges aren't shown to be better than the hybrids'. It has no vertex terms or vibrations, its gap of Si is 1.41 eV, or 26% over the 1.12 measured at room temperature, and a start from r²SCAN made seven crystals' gaps 6 to 15% narrower.", "4H-SiC": {"valence": -0.68, "conduction": 3.01}}}, "binding_energy_eV": {"against a free H atom": {"with both in charge +1": {"HSE06": 3.62, "HISS": 3.73, "r²SCAN": 3.7}, "with both in charge 0": {"HSE06": 4.12, "HISS": 4.1, "r²SCAN": 3.99}, "with both in charge −1": {"HSE06": 1.1, "HISS": 1.08, "r²SCAN": 1.24}, "at the valence edge": {"HSE06": 3.92, "HISS": 3.73, "r²SCAN": 3.99}, "at mid-gap": {"HSE06": 3.22, "HISS": 3.34, "r²SCAN": 3.09}, "at the conduction edge": {"HSE06": 1.66, "HISS": 1.51, "r²SCAN": 1.78}}, "against interstitial H, as found at one place 6.8 Å into the 4H-SiC": {"at the valence edge, where HSE06 gives that the charge +1": {"HSE06": 2.28, "r²SCAN": 2.71}, "at mid-gap, where HSE06 gives that the charge +1": {"HSE06": 3.15, "r²SCAN": 3.11}, "at the conduction edge, where HSE06 gives that the charge −1": {"HSE06": 0.48, "r²SCAN": 0.67}}}, "reaction_energy_at_mid-gap_eV": {"exchanging atoms with H₂ molecules": {"HSE06": -0.96, "HISS": -1.08, "r²SCAN": -0.75}}, "effect on the gap of 4H-SiC": {"bare, it has a deep level in the gap; with the passivant, it is neutral across the gap": ["HSE06", "TASK", "r²SCAN"], "bare, it has a deep level in the gap; with the passivant, it has a deep level in the gap": ["HISS"]}, "lowest_held_charges_as_the_Fermi_level_rises_through_that_gap": {"bare": {"HSE06": ["+1", "0", "−1"], "HISS": ["+1", "0", "−1"], "TASK": ["0", "−1"], "r²SCAN": ["0", "−1"]}, "passivated": {"HSE06": ["0"], "HISS": ["+1", "0"], "TASK": ["0"], "r²SCAN": ["0"]}}, "charge_transition_levels_eV": {"bare": {"+1/0": {"HSE06": 0.2, "HISS": 0.4, "TASK": -0.46, "r²SCAN": -0.29}, "0/−1": {"HSE06": 0.67, "HISS": 1.08, "TASK": 0.35, "r²SCAN": 0.4}}, "passivated": {"+2/+1": {"HSE06": -0.34, "HISS": -0.32, "TASK": -0.44}, "+1/0": {"HSE06": -0.3, "HISS": 0.03, "TASK": -0.73, "r²SCAN": -0.58}, "0/−1, which are never the lowest together in HSE06": {"HSE06": 3.69, "HISS": 4.1, "TASK": 3.34, "r²SCAN": 3.15}, "0/−2": {"HSE06": 3.68, "HISS": 4.12, "TASK": 3.41, "r²SCAN": 3.19}, "−1/−2, which are never the lowest together in HSE06": {"HSE06": 3.67, "HISS": 4.14, "TASK": 3.47, "r²SCAN": 3.23}}}, "agreement_of_the_functionals": {"spread_of_the_binding_energy_at_mid-gap": "0.25 eV, or 8% of HSE06's binding energy", "all_give_the_reaction_with_the_elements_one_sign": true}, "bare_at_mid-gap_in_HSE06": [{"charge": "−1", "net_spin_moment_mu_B": 0, "atoms": [{"atom": "B252", "bonds_angstrom": {"N152": 1.633, "C120": 1.734, "C132": 1.747, "C142": 1.796}, "bond_angles_degrees": [103.4, 108.0, 109.8, 110.9, 112.2, 112.5], "iao_charge": 0.16}], "new_bonds_angstrom": {"C120–B252": 1.73, "C132–B252": 1.75, "C142–B252": 1.8, "N152–B252": 1.63}, "largest_move_of_a_host_atom_angstrom": {"within 5 Å": 0.15, "beyond": 0.05}, "included_correction_for_periodic_images_eV": 0.07}], "passivated_in_HSE06": [{"charge": "+2", "net_spin_moment_mu_B": 0, "atoms": [{"atom": "B252", "bonds_angstrom": {"N152": 1.496, "C132": 1.633, "C142": 1.664}, "bond_angles_degrees": [117.8, 120.4, 121.1], "iao_charge": 0.25}, {"atom": "H253", "bonds_angstrom": {"N160": 1.03}, "iao_charge": 0.34}], "new_bonds_angstrom": {"C132–B252": 1.63, "C142–B252": 1.66, "N152–B252": 1.5, "N160–H253": 1.03}, "largest_move_of_a_host_atom_angstrom": {"within 5 Å": 0.3, "beyond": 0.1}, "localised_orbitals": [{"eV": -0.05, "spin": "both", "filling": 0.0, "share_on_the_near_atoms": 0.59, "largest_shares": {"C120": 0.45, "C88": 0.08}}], "included_correction_for_periodic_images_eV": 0.16}, {"charge": "+1", "net_spin_moment_mu_B": 1, "atoms": [{"atom": "B252", "bonds_angstrom": {"N152": 1.509, "C132": 1.644, "C142": 1.681}, "bond_angles_degrees": [116.4, 120.3, 120.8], "iao_charge": 0.26}, {"atom": "H253", "bonds_angstrom": {"N160": 1.029}, "iao_charge": 0.33}, {"atom": "C120", "bonds_angstrom": {"Si127": 1.854, "Si109": 1.856, "Si119": 1.865}, "bond_angles_degrees": [113.5, 114.4, 115.3], "iao_charge": -0.81, "iao_charge_in_the_clean_stack": -1.08}], "new_bonds_angstrom": {"C132–B252": 1.64, "C142–B252": 1.68, "N152–B252": 1.51, "N160–H253": 1.03}, "largest_move_of_a_host_atom_angstrom": {"within 5 Å": 0.22, "beyond": 0.07}, "hirshfeld_spins": {"C120": 0.51, "N152": 0.08}, "hyperfine_couplings_MHz": [{"atom": "C120", "isotope": "C-13", "isotropic": 90.9, "principal_values": [32.5, 32.7, 207.6]}, {"atom": "Si127", "isotope": "Si-29", "isotropic": 31.7, "principal_values": [30.5, 31.5, 33.1]}, {"atom": "C88", "isotope": "C-13", "isotropic": 20.6, "principal_values": [14.9, 15.0, 31.8]}, {"atom": "Si109", "isotope": "Si-29", "isotropic": 28.5, "principal_values": [26.9, 28.3, 30.3]}], "localised_orbitals": [{"eV": 1.38, "spin": "down", "filling": 0.0, "share_on_the_near_atoms": 0.68, "largest_shares": {"C120": 0.45, "N152": 0.08}}], "included_correction_for_periodic_images_eV": 0.09}, {"charge": "0", "net_spin_moment_mu_B": 0, "atoms": [{"atom": "B252", "bonds_angstrom": {"C120": 1.695, "C132": 1.717, "C142": 1.748, "N152": 1.773}, "bond_angles_degrees": [102.3, 108.1, 108.5, 111.0, 113.0, 113.3], "iao_charge": 0.15}, {"atom": "H253", "bonds_angstrom": {"N152": 1.022}, "iao_charge": 0.32}], "new_bonds_angstrom": {"C120–B252": 1.7, "C132–B252": 1.72, "C142–B252": 1.75, "N152–B252": 1.77, "N152–H253": 1.02}, "largest_move_of_a_host_atom_angstrom": {"within 5 Å": 0.14, "beyond": 0.05}, "included_correction_for_periodic_images_eV": -0.01, "near_atoms_angstrom": {"N152": [0.73, -0.48, 0.27], "B252": [-0.23, 0.14, -1.09], "H253": [0.23, -0.14, 1.09], "C132": [-1.82, -0.48, -0.96], "C142": [-0.22, 1.88, -1.02], "Si159": [2.45, 0.16, 0.44], "Si151": [0.71, -2.34, 0.47], "C120": [0.62, -0.47, -2.43], "O198": [-0.18, 2.35, 1.62], "Si153": [-2.85, 0.13, 0.48], "O222": [-2.26, -0.34, 1.93], "Si143": [1.53, 2.57, -0.96], "O243": [-0.06, -2.62, 1.85], "Si127": [2.42, 0.11, -2.52], "Si119": [0.63, -2.38, -2.5], "O246": [3.05, -0.57, 1.78], "Si121": [-2.85, 0.11, -2.48], "Si123": [-1.11, 2.6, -2.52], "Si109": [-0.23, 0.11, -4.02]}}, {"charge": "−1", "net_spin_moment_mu_B": 1, "atoms": [{"atom": "B252", "bonds_angstrom": {"C132": 1.651, "C120": 1.653, "C142": 1.673}, "bond_angles_degrees": [119.6, 119.9, 120.5], "iao_charge": -0.05}, {"atom": "H253", "bonds_angstrom": {"N152": 1.008}, "iao_charge": 0.31}], "new_bonds_angstrom": {"C120–B252": 1.65, "C132–B252": 1.65, "C142–B252": 1.67, "N152–H253": 1.01}, "largest_move_of_a_host_atom_angstrom": {"within 5 Å": 0.42, "beyond": 0.12}, "hirshfeld_spins": {"B252": 0.25, "Si121": 0.07, "Si109": 0.07, "Si123": 0.07}, "hyperfine_couplings_MHz": [{"atom": "B252", "isotope": "B-11", "isotropic": 37.8, "principal_values": [13.4, 13.4, 86.7]}, {"atom": "Si121", "isotope": "Si-29", "isotropic": -32.2, "principal_values": [-38.1, -29.6, -28.9]}, {"atom": "Si123", "isotope": "Si-29", "isotropic": -24.0, "principal_values": [-28.9, -21.9, -21.2]}, {"atom": "Si109", "isotope": "Si-29", "isotropic": -16.4, "principal_values": [-22.5, -13.7, -13.1]}], "localised_orbitals": [{"eV": 3.05, "spin": "up", "filling": 1.0, "share_on_the_near_atoms": 0.65, "largest_shares": {"B252": 0.27, "Si121": 0.06, "Si109": 0.05, "Si123": 0.05}}], "included_correction_for_periodic_images_eV": 0.03}, {"charge": "−2", "net_spin_moment_mu_B": 0, "atoms": [{"atom": "B252", "bonds_angstrom": {"N152": 1.62, "C120": 1.744, "C132": 1.748, "C142": 1.798}, "bond_angles_degrees": [102.5, 107.9, 109.7, 111.0, 112.6, 113.1], "iao_charge": 0.16}, {"atom": "H253", "bonds_angstrom": {"Si171": 1.581}, "iao_charge": -0.27}], "new_bonds_angstrom": {"C120–B252": 1.74, "C132–B252": 1.75, "C142–B252": 1.8, "N152–B252": 1.62, "Si171–H253": 1.58}, "largest_move_of_a_host_atom_angstrom": {"within 5 Å": 0.34, "beyond": 0.16}, "localised_orbitals": [{"eV": 0.81, "spin": "both", "filling": 1.0, "share_on_the_near_atoms": 0.84, "largest_shares": {"H253": 0.26, "N152": 0.17, "O195": 0.11, "O200": 0.06}}], "included_correction_for_periodic_images_eV": 0.34}], "hydrogen's_vibrations_in_r²SCAN": {"charge": "0", "stretches_with_only_that_bond's_atoms_moving_per_cm": [{"bond": "N152–H253", "length_angstrom": 1.024, "with_H": {"harmonic": 3397, "anharmonic_fundamental": 3250}, "with_D": {"harmonic": 2482, "anharmonic_fundamental": 2403}}], "harmonic_modes_of_its_H_with_all_other_atoms_held_per_cm": [975, 1016, 3291], "their_zero_point_energy_eV": {"H": 0.327, "D": 0.232}}, "higher_forms_with_the_passivant": {"charge +1": {"r²SCAN": [{"eV_higher": 0.2, "net_spin_moment_mu_B": 1, "new_bonds_angstrom": {"C120–B252": 1.59, "C132–B252": 1.63, "N152–B252": 1.62, "N152–H253": 1.03}}, {"eV_higher": 1.23, "net_spin_moment_mu_B": 1, "new_bonds_angstrom": {"C132–B252": 1.67, "C142–B252": 1.67, "N152–B252": 1.5, "O222–H253": 1.0}}, {"eV_higher": 1.81, "net_spin_moment_mu_B": 1, "new_bonds_angstrom": {"C132–B252": 1.66, "C142–B252": 1.69, "N152–B252": 1.5, "C154–H253": 1.11}}]}, "charge 0": {"r²SCAN": [{"eV_higher": 0.4, "net_spin_moment_mu_B": 0, "new_bonds_angstrom": {"C120–B252": 1.73, "C132–B252": 1.74, "C142–B252": 1.81, "N152–B252": 1.66, "N160–H253": 1.03}}, {"eV_higher": 0.57, "net_spin_moment_mu_B": 0, "new_bonds_angstrom": {"C120–B252": 1.6, "C132–B252": 1.67, "C142–H253": 1.09, "N152–B252": 1.52}}, {"eV_higher": 0.77, "net_spin_moment_mu_B": 0, "new_bonds_angstrom": {"C120–B252": 1.61, "C132–H253": 1.08, "C142–B252": 1.68, "N152–B252": 1.51, "B252–H253": 1.56}}, {"eV_higher": 1.69, "net_spin_moment_mu_B": 0, "new_bonds_angstrom": {"C120–B252": 1.72, "C132–B252": 1.75, "C142–B252": 1.79, "N152–B252": 1.69, "O198–H253": 1.03}}, {"eV_higher": 1.73, "net_spin_moment_mu_B": 0, "new_bonds_angstrom": {"C120–B252": 1.73, "C132–B252": 1.76, "C142–B252": 1.79, "N152–B252": 1.65, "O222–H253": 1.0}}]}, "charge −1": {"r²SCAN": [{"eV_higher": 0.46, "net_spin_moment_mu_B": 1, "new_bonds_angstrom": {"C120–B252": 1.64, "C132–H253": 1.09, "C142–B252": 1.7, "N152–B252": 1.55}}, {"eV_higher": 0.61, "net_spin_moment_mu_B": 1, "new_bonds_angstrom": {"C120–B252": 1.61, "C132–B252": 1.67, "C142–H253": 1.11, "N152–B252": 1.54}}, {"eV_higher": 1.33, "net_spin_moment_mu_B": 1, "new_bonds_angstrom": {"C120–B252": 1.74, "C132–B252": 1.75, "C142–B252": 1.8, "N152–B252": 1.65}}]}, "charge −2": {"HSE06": [{"eV_higher": 0.06, "net_spin_moment_mu_B": 0, "new_bonds_angstrom": {"C120–B252": 1.69, "C132–B252": 1.69, "C142–B252": 1.71, "N152–H253": 1.01}}], "r²SCAN": [{"eV_higher": 0.06, "net_spin_moment_mu_B": 0, "new_bonds_angstrom": {"C120–B252": 1.69, "C132–B252": 1.69, "C142–B252": 1.71, "N152–H253": 1.01}}, {"eV_higher": 0.53, "net_spin_moment_mu_B": 0, "new_bonds_angstrom": {"C120–B252": 1.68, "C132–H253": 1.08, "C142–B252": 1.75, "N152–B252": 1.59}}]}}, "run_times": ["r²SCAN relaxation in our DFT code, 28 runs (251 to 252 atoms): 35 to 207 s each on 16 vCPUs (AMD EPYC, Intel Xeon).", "search of the defect's forms with the learned potential PET-MAD, 6 runs (251 to 252 atoms): 331 to 819 s each on 16 vCPUs (AMD EPYC, Intel Xeon).", "r²SCAN single point with a search for lower states in our DFT code, 5 runs (251 to 252 atoms): 76 to 147 s each on 16 vCPUs (AMD EPYC).", "r²SCAN rough single points on the proposed forms in our DFT code, 18 runs (251 to 252 atoms): 61 to 113 s each on 16 vCPUs (AMD EPYC, AMD EPYC 9755, Intel Xeon, Intel Xeon 6975P-C, Intel Xeon Platinum 8488C).", "r²SCAN relaxation in our DFT code, 56 runs (251 to 252 atoms): 9 to 23 s each on one H100.", "relaxations with a learned potential, and not DFT, 22 runs (251 to 252 atoms): 4 to 24 s each on one shared H100.", "r²SCAN single point with a search for lower states in our DFT code, 9 runs (251 to 252 atoms): 11 to 20 s each on one H100.", "HSE06 relaxation in our DFT code (251 atoms): 246 s on 16 vCPUs (AMD EPYC).", "HSE06 single point with a search for lower states in our DFT code, 4 runs (251 to 252 atoms): 25 to 33 s each on one H200.", "HSE06 relaxation in our DFT code, 12 runs (251 to 252 atoms): 12 to 22 s each on one H100.", "HSE06 single point with a search for lower states in our DFT code, 8 runs (251 to 252 atoms): 26 to 39 s each on one H100.", "HISS single point with a search for lower states in our DFT code, 8 runs (251 to 252 atoms): 41 to 74 s each on one H100.", "HISS single point with a search for lower states in our DFT code (251 atoms): 45 s on one H200.", "TASK single point with a search for lower states in our DFT code, 8 runs (251 to 252 atoms): 11 to 19 s each on one H100.", "TASK single point with a search for lower states in our DFT code (251 atoms): 71 s on 16 vCPUs (AMD EPYC).", "r²SCAN displacements of hydrogen in our DFT code (252 atoms): 468 s on 16 vCPUs (AMD EPYC 9755).", "HSE06 relaxation in our DFT code, 4 runs (252 atoms): 14 to 22 s each on one H200."]}